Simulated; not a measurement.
{"formula": "Cs2NaNiF6", "space_group": "C2/m", "property": "refractive index and optical absorption", "method": {"name": "r²SCAN+U by independent particles, moved to HSE06's gap, without excitons, local fields, phonons or spin–orbit coupling", "program": "dft", "known_error": "We have no test on magnets, and in our tests on 54 other crystals with direct gaps over 1.2 eV, it missed the refractive index measured below the gap by 3% on average."}, "notes": ["The onsets share the error of HSE06's gap. In our tests on 44 magnetic insulators of 3d metals, HSE06 missed the measured gap, mostly an edge of absorption, by 0.7 eV on average, and was usually too wide.", "Coordinates of k are in the reciprocal axes of the conventional cell.", "The remaining notes are on the crystal's structure and ground state.", "In our tests on five chlorides and bromides, the gap in r²SCAN with a U was up to 1.5 eV too narrow. We have tested no fluoride, whose gap may be several eV too narrow.", "r²SCAN+U can choose the wrong magnetic order, or give one to a crystal that really has none.", "With a U, an order of the d orbitals can distort a crystal far more than it really does."], "caution": "Some of these results are doubtful; see the notes after them.", "structure": {"cell": {"a": 10.641, "b": 6.251, "c": 10.625, "beta": 109.97}, "sites": [["Cs", "4i", 0.1226, 0, 0.3836], ["Cs", "4i", 0.2855, 0, 0.8485], ["Na", "4i", 0.3997, 0, 0.2111], ["Ni", "2a", 0, 0, 0], ["Ni", "2d", 0, 0.5, 0.5], ["F", "4i", 0.1723, 0, 0.1063], ["F", "4i", 0.4009, 0, 0.6067], ["F", "8j", 0.0412, 0.2219, 0.8925], ["F", "8j", 0.113, 0.2877, 0.6165]], "relaxed_in": "r²SCAN+U (U = 2.4 eV on Ni)", "starting_structure": "a calculated one from the Open Quantum Materials Database"}, "values": {"refractive_index_at_long_wavelengths": 1.56, "electronic_permittivity": 2.43, "refractive_index_at_589_nm": 1.58, "refractive_index_at_589_nm_by_polarisation": {"along b": 1.56, "nearly perpendicular to the ab plane": 1.58, "at 8° from a": 1.59}, "birefringence_at_long_wavelengths": 0.031, "birefringence_at_589_nm": 0.034, "abbe_number": 38, "onset_of_direct_absorption_at_1_per_μm_eV": 4.04, "onset_above_band_gap_eV": 1.18, "onset_of_direct_absorption_at_10_per_μm_eV": 5.29, "direct_absorption_at_589_nm_per_μm": 0, "efficiency_of_an_ideal_solar_cell_0.5_μm_thick_by_direct_absorption_percent": 0.5}, "ground_state": {"method": "r²SCAN+U", "program": "dft", "energy_above_hull_meV_per_atom": 0, "magnetic_order": "ferromagnetic", "kind_of_order_is_decided_in_this_method": false}, "notes_on_the_results": {"notes": ["Every transition is moved up by 1.84 eV, which makes the least direct gap 2.87 eV, as in HSE06. That is also its band gap, to within 0.02 eV.", "The transition across r²SCAN+U's least direct gap, at the zone-boundary point k = (1, 0, 0), is forbidden or nearly so: its Kane energy 2|p|²/m is under 0.01 eV. No transition at that point up to 3.0 eV higher has a mean Kane energy of 1 eV.", "Direct absorption that is under 1 per μm, but can still matter in a thick piece, begins at the least direct gap of 2.87 eV.", "Some polarisation reaches 1 per μm at 3.24 eV, but from 3.31 to 3.96 eV none does, and only at 4.28 eV do they all. The first polarisation lies along a and the last along b, 90° apart. In between, the strongest absorption falls back to 0.00 per μm, at 3.63 eV.", "Up to 10 eV, the mean ε₂, smoothed by 0.1 eV, has 6 peaks, of which the lowest in energy and the most prominent are 0.53 at 4.6 eV, 3.0 at 6.7 eV, 1.2 at 7.7 eV and 1.7 at 8.3 eV.", "Sunlight (AM1.5G) offers 2.7 mA/cm² above the band gap of 2.86 eV, of which a film 500 nm thick on a mirror, with no reflection at its front, absorbs 0.2. With only the radiative loss of a perfect absorber with that gap, a film's efficiency would be 0.5%. That is as uncertain as the absorption near the edge.", "The shift exceeds the gap that it corrects, so the strength of the absorption near the edge is uncertain. Where that absorption is strong, the index is uncertain too, even at long wavelengths. In a magnet one shift for all transitions is crude, and those within an ion's own shell, which colour many such crystals, are missing.", "A weaker band lies below the main absorption, and the onset at 1 per μm may be either's.", "The remaining notes are on the crystal's structure and ground state.", "The crystal's relaxation began in space group R-3m with 20 atoms in the primitive cell, and didn't keep that symmetry.", "The magnetic order is undecided, since the lowest states are too close to rank with confidence.", "The gap depends on the order: in r²SCAN+U and on the same k-points, another state, with opposed spins and no net moment, has a gap that is 0.07 eV wider."]}, "run_times": {"this_property": ["HSE06 single point with band energies (20 atoms, 24 k-points, bands at 2 k-points, spin-polarised): 73 s on 16 vCPUs (AMD EPYC).", "r²SCAN+U single point with independent-particle optics (20 atoms, 108 k-points, 166 bands, k·p interpolation between the k-points, spin-polarised): 55 s on 16 vCPUs (Intel Xeon).", "r²SCAN+U single point with independent-particle optics (20 atoms, 108 k-points, 1 k-point for the optics, 37 empty bands, spin-polarised): 3.2 min on 16 vCPUs (Intel Xeon).", "Together these used 86 vCPU-minutes."]}}